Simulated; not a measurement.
{"formula": "CrPO4", "space_group": "Cmcm", "property": "effective masses", "method": {"name": "r²SCAN+U without spin–orbit coupling or phonons, as the bare bands' conductivity masses, averaged over each edge's carriers at 300 K", "program": "The DFT code and BoltzTraP2 26.3.1"}, "notes": ["A carrier's mass is the harmonic mean over directions.", "The distance to the next band is the least at one k-point, among the states within 0.1 eV of the edge.", "The masses are averaged over magnetic domains.", "The moments are held in their order, which a real crystal may have lost at 300 K. Another order, even of nearly the same energy, can halve or double a heavy mass.", "These masses can depend strongly on the U, and with the same U two codes differed by a quarter in one of our tests. Real carriers in such a crystal may hop as small polarons, which are left out.", "The remaining notes are on the crystal's structure and ground state.", "In our tests on oxides, the gap in r²SCAN with a U missed measured ones by 0.5 eV on average, and was about as often too wide as too narrow.", "r²SCAN+U can choose the wrong magnetic order, or give one to a crystal that really has none."], "caution": "Some of these results are doubtful; see the notes after them.", "values": {"electron_mass_mₑ": 2.9, "electron_masses_by_direction_mₑ": {"along c": 2.2, "along b": 3.4, "along a": 3.5}, "electron_density_of_states_mass_mₑ": 6.6, "effective_density_of_conduction_states_at_300_K_per_cm3": 4.2e+20, "distance_to_the_next_conduction_band_of_its_spin_eV": 0.0, "hole_mass_mₑ": 7.1, "hole_masses_by_direction_mₑ": {"along b": 4.1, "along a": 7.2, "along c": 24}, "hole_density_of_states_mass_mₑ": 9.9, "effective_density_of_valence_states_at_300_K_per_cm3": 7.8e+20, "distance_to_the_next_valence_band_of_its_spin_eV": 0.0}, "structure": {"cell": {"a": 5.174, "b": 7.778, "c": 6.166}, "sites": [["Cr", "4a", 0, 0, 0], ["P", "4c", 0, 0.3498, 0.25], ["O", "8f", 0, 0.2462, 0.0437], ["O", "8g", 0.2462, 0.4699, 0.25]], "relaxed_in": "r²SCAN+U (U = 1 eV on Cr)", "starting_structure": "a calculated one from the Materials Project"}, "ground_state": {"method": "r²SCAN+U", "program": "dft", "energy_above_hull_meV_per_atom": 0, "magnetic_order": "antiferromagnetic"}, "notes_on_the_results": {"notes": ["The magnetic cell is twice as large as the crystal's primitive cell. That folds the bands, so the next band can be the same one, brought from another wavevector."], "on_the_method": {"known_error": "We have no test on magnets or on bands as narrow as its holes', whose masses depend strongly on the functional and the U, and whose real carriers often hop as small polarons."}}, "run_times": {"this_property": ["r²SCAN+U single point with band energies, 6 runs (24 atoms, 144 k-points, spin-polarised): from 23 s (bands at 1 k-point) to 88 s (bands at 320 k-points) on 16 vCPUs, summing to 4.7 min.", "BoltzTraP2, band interpolation and Boltzmann transport (24 atoms, 12 bands, 577 irreducible k-points): 7 s on 4 vCPUs (Intel Xeon).", "Together these used 76 vCPU-minutes."]}}